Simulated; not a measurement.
{"formula": "Sc5HfCu6", "space_group": "Cmmm", "property": "orbital make-up of the electronic states", "method": {"name": "r²SCAN, with Löwdin's projections of the states", "program": "our DFT code", "known_error": "In our tests on 61 crystals, our DFT code and VASP agreed within 0.05 eV on a centre and 1 point on a share nine times in ten, but another choice of orbitals often changes a share by 10 to 60% of itself, and typically moves a centre by 0.1 eV, or by 0.3 for an early metal's d and 0.7 for a metal's p."}, "notes": ["Our DFT code projects the states on free atoms' orbitals, made orthogonal by Löwdin's method, and our own script averages over energy, so counts and shares are approximate.", "A shell's centre is the mean energy of the middle 80% of its filled states, over all its element's atoms, and its marks are the means around their 10% and 90% points. Its count includes its share of the bonds, so a formally empty shell has one too.", "Energies are from the Fermi level, and states are counted down to −12 eV, or −17 for Sc 3d and Hf 5d. A shell may have gaps between its marks, so its centre is a mean and needn't be a level. Weight in a distant band can pull a mark far out, and the centre too.", "Densities of states are of both spins, and are converged to about 5%, except beside narrow peaks and in dips. Those at the Fermi level are averaged over about 0.1 eV, so beside a steep edge they take in its tail.", "The rest of the states lies in shells that aren't named, such as most elements' outer s, or in no orbital, as between the atoms. Most metals' empty p shells aren't projected on, so their neighbours' counts and shares take in part of that weight.", "The d shell of Sc is wide enough to take in part of the neighbours' states, so its weight in the filled states and at the Fermi level can be too high.", "These states are calculated without spin–orbit coupling, which would split Hf 5d."], "structure": {"cell": {"a": 4.571, "b": 13.713, "c": 6.486}, "sites": [["Sc", "2a", 0, 0, 0], ["Sc", "4i", 0, 0.3328, 0], ["Sc", "4j", 0, 0.3314, 0.5], ["Hf", "2d", 0, 0, 0.5], ["Cu", "4l", 0, 0.5, 0.2666], ["Cu", "8n", 0, 0.1629, 0.2544]], "relaxed_in": "r²SCAN", "starting_structure": "a calculated one from the Alexandria database"}, "values": {"filled_shells": {"Sc 3d": {"electrons_per_atom": 1.9, "centre_eV": -1.96, "lower_mark_eV": -4.2, "upper_mark_eV": -0.3}, "Hf 5d": {"electrons_per_atom": 3.4, "centre_eV": -2.32, "lower_mark_eV": -4.5, "upper_mark_eV": -0.4}, "Cu 3d": {"electrons_per_atom": 9.7, "centre_eV": -3.45, "lower_mark_eV": -4.0, "upper_mark_eV": -2.8}}, "states_at_the_fermi_level_per_eV_per_atom": 0.59, "mean_states_per_eV_per_atom_in_ranges_from_the_fermi_level": {"−1.5 to 0 eV": 0.61, "−0.3 to 0 eV": 0.62, "0 to 0.3 eV": 0.7, "0 to 1.5 eV": 0.89}, "shares_at_the_fermi_level_percent": {"Sc 3d": 49, "Hf 5d": 13, "Cu 3d": 8, "the rest": 30}, "states_at_the_fermi_level_per_eV_per_atom_of_its_element": {"Sc 3d": 0.69, "Hf 5d": 0.91, "Cu 3d": 0.098}}, "ground_state": {"method": "r²SCAN", "program": "our DFT code", "energy_above_hull_meV_per_atom": 13, "magnetic_order": "none"}, "notes_on_the_results": {"notes": ["Within 1.5 eV of the Fermi level the density of states, per eV and atom and averaged over about 0.1 eV, is highest (1.74) at +0.55 eV. It stays above half of that from +0.28 to +0.72 eV. Within 1.5 eV of the Fermi level it is lowest (0.13) at +1.00 eV."]}, "run_times": {"this_property": ["Our DFT code, r²SCAN single point with density of states (12 atoms, 384 k-points, 2,250-point k-mesh for the density of states): 53 s on 16 vCPUs (AMD EPYC)."]}}